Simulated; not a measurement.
{"formula": "SrPd2Ge2", "space_group": "I4/mmm", "property": "electric field gradients and quadrupole couplings", "method": {"name": "r²SCAN", "program": "dft", "known_error": "In our tests on 74 crystals, 83 quadrupole couplings of various elements lay typically 10% from the measured ones, and within 25% four times in five, though small ones can be far off."}, "notes": ["The gradients are for atoms at rest. Vzz is the tensor's principal value of largest size. A coupling is the size of eQVzz/h, for the isotope's tabulated quadrupole moment Q (Stone, IAEA, INDC(NDS)-0833, 2021)."], "caution": "Some of these results are doubtful; see the notes after them.", "values": {"sites": {"Sr": {"Vzz_1e21_V_per_m2": -1.82, "asymmetry": 0.0, "isotope": "87Sr", "quadrupole_coupling_size_MHz": 13.4, "highest_NQR_line_MHz": 2.24}, "Pd": {"Vzz_1e21_V_per_m2": null}, "Ge": {"Vzz_1e21_V_per_m2": 6.4, "asymmetry": 0.0, "Vzz_axis": "along c (towards a neighbouring Ge)", "isotope": "73Ge", "quadrupole_coupling_size_MHz": 30.3, "highest_NQR_line_MHz": 5.06}}}, "structure": {"cell": {"a": 4.41, "c": 10.235}, "sites": [["Sr", "2a", 0, 0, 0], ["Pd", "4d", 0, 0.5, 0.25], ["Ge", "4e", 0, 0, 0.3701]], "relaxed_in": "r²SCAN", "starting_structure": "a calculated one from the Materials Project"}, "ground_state": {"method": "r²SCAN", "program": "dft", "energy_above_hull_meV_per_atom": 0, "magnetic_order": "none"}, "notes_on_the_results": {"notes": ["In 10²¹ V/m², Vzz comes out as +2.62 (asymmetry 0.00) at Pd. That isn't given as a value, since it's what is left of large parts that cancel, on which our codes have disagreed.", "By Löwdin's projections, Ge's p orbital along the axis of Vzz holds 0.86 electrons, and the two across it 1.02 each on average. These counts move charge from anions to cations, so they compare only between sites with like neighbours, and to about 0.03 electron. So small an imbalance says little about the gradient.", "At Sr, a coarser mesh of k-points may change the gradient by up to a quarter, or by 0.04 × 10²¹ V/m² where it is small."]}, "run_times": {"this_property": ["r²SCAN single point with electric field gradients, 2 runs (5 atoms): 11 s (2,025 k-points) and 19 s (4,000 k-points) on 4 vCPUs (AMD EPYC).", "r²SCAN single point (5 atoms, 864 k-points): 8 s on 4 vCPUs (AMD EPYC).", "Together these used 2.5 vCPU-minutes."]}}